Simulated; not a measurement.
{"formula": "SrScBi2", "space_group": "R-3m", "property": "orbital make-up of the electronic states", "method": {"name": "r²SCAN+rVV10, with Löwdin's projections of the states", "program": "our DFT code", "known_error": "In our tests on 61 crystals, our DFT code and VASP agreed within 0.05 eV on a centre and 1 point on a share nine times in ten, but another choice of orbitals often changes a share by 10 to 60% of itself, and typically moves a centre by 0.1 eV, or by 0.3 for an early metal's d and 0.7 for a metal's p."}, "notes": ["Our DFT code projects the states on free atoms' orbitals, made orthogonal by Löwdin's method, and our own script averages over energy, so counts and shares are approximate.", "A shell's centre is the mean energy of the middle 80% of its filled states, over all its element's atoms, and its marks are the means around their 10% and 90% points. Its count includes its share of the bonds, so a formally empty shell has one too.", "Energies are from the Fermi level, and states are counted down to −17 eV. A shell may have gaps between its marks, so its centre is a mean and needn't be a level. Weight in a distant band can pull a mark far out, and the centre too.", "Densities of states are of both spins, and are converged to about 5%, except beside narrow peaks and in dips. Those at the Fermi level are averaged over about 0.1 eV, so beside a steep edge they take in its tail.", "The rest of the states lies in shells that aren't named, such as most elements' outer s, or in no orbital, as between the atoms. Most metals' empty p shells aren't projected on, so their neighbours' counts and shares take in part of that weight.", "The empty d shell of Sr is projected on for the shares, and not for the counts.", "The d shells of Sr and Sc are wide enough to take in part of the neighbours' states, so their weight in the filled states and at the Fermi level can be too high.", "These states are calculated without spin–orbit coupling, which would split Bi 6p."], "values": {"filled_shells": {"Sc 3d": {"electrons_per_atom": 1.7, "centre_eV": -1.19, "lower_mark_eV": null, "upper_mark_eV": -0.4}, "Bi 6s": {"electrons_per_atom": 1.8, "centre_eV": -10.06, "lower_mark_eV": -10.6, "upper_mark_eV": -9.3}, "Bi 6p": {"electrons_per_atom": 4.2, "centre_eV": -1.44, "lower_mark_eV": -2.8, "upper_mark_eV": -0.4}}, "states_at_the_fermi_level_per_eV_per_atom": 0.53, "mean_states_per_eV_per_atom_in_ranges_from_the_fermi_level": {"−1.5 to 0 eV": 1.07, "−0.3 to 0 eV": 0.7, "0 to 0.3 eV": 0.4, "0 to 1.5 eV": 0.2}, "shares_at_the_fermi_level_percent": {"Bi 6p": 68, "Sr 4d": 16, "Sc 3d": 12, "Bi 6s": 1, "the rest": 3}, "states_at_the_fermi_level_per_eV_per_atom_of_its_element": {"Sr 4d": 0.33, "Sc 3d": 0.27, "Bi 6s": 0.008, "Bi 6p": 0.73}}, "structure": {"cell": {"a": 4.449, "c": 22.616}, "sites": [["Sr", "3a", 0, 0, 0], ["Sc", "3b", 0, 0, 0.5], ["Bi", "6c", 0, 0, 0.2365]], "relaxed_in": "r²SCAN+rVV10", "starting_structure": "a calculated one from the Alexandria database"}, "ground_state": {"method": "r²SCAN+rVV10", "program": "our DFT code", "energy_above_hull_meV_per_atom": 85, "magnetic_order": "none"}, "notes_on_the_results": {"notes": ["Part of Sc 3d lies far down, among the s bands, which pull its lower mark down to −5.3 eV, so that isn't given as a value.", "Within 1.5 eV of the Fermi level the density of states, per eV and atom and averaged over about 0.1 eV, is highest (1.98) at −0.75 eV. It stays above half of that from −1.08 to −0.43 eV. Within 1.5 eV of the Fermi level it is lowest (0.065) at +1.05 eV."]}, "run_times": {"this_property": ["Our DFT code, r²SCAN+rVV10 single point with density of states, 2 runs (4 atoms, 9×9×9 k-mesh, 17×17×17 k-mesh for the density of states): 14 s each on 16 vCPUs (AMD EPYC).", "Of these, the runs added for the analysis of the shells (methods run: r²SCAN+rVV10) used 3.7 vCPU-minutes.", "Of these, the runs added for the analysis of the Fermi level (methods run: r²SCAN+rVV10) used 3.7 vCPU-minutes.", "A calculation may also rest on runs that weren't added for it."]}}